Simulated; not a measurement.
{"formula": "C14H14BrNO5", "space_group": "P2_1", "property": "point defect", "of": {"defect": "N vacancy"}, "method": {"name": "r²SCAN+rVV10 supercell at one k-point, searched from several starting structures in PBEsol, corrected for its size, and set against HSE06's band edges", "program": "VASP 6.6.1, with our DFT code for the band edges and the permittivity, and pydefect 0.10.1 for the correction", "known_error": "Seven anion vacancies' levels were 0.6 eV from measured ones on average; formation energies were 0.5 eV off for Schottky and Frenkel pairs, nearly all in halides, and a like calculation of neutral oxygen vacancies was 0.8 eV off."}, "notes": ["Charges from +3 to −1 were calculated, in a supercell of 140 atoms whose images lie 11.1 Å apart. There, at one mean-value k-point, away from Γ, VASP relaxed 15 defect structures with PBEsol, and then, with r²SCAN+rVV10, the best at each charge that the defect held. A relaxation stops, often at its first step in the second functional, once it is predicted to gain under 4 meV more in the first or 8 meV in the second, and that gain is counted. One that runs out of steps may have up to 50 meV left. The size correction (after Kumagai and Oba) uses a static permittivity of 2.8 to 3.6 by axis.", "Only the nearest neighbours are listed, so longer bonds may be left out."], "caution": "Some of these results are doubtful; see the notes after them.", "values": {"stable_charges": null, "transition_levels": null, "formation_energy_with_fermi_level_at_valence_band_top_eV": null, "formation_energy_with_fermi_level_in_mid_gap_eV": null}, "structure": {"cell": {"a": 9.898, "b": 6.979, "c": 11.004, "beta": 116.38}, "sites": [["C", "2a", 0.0278, 0.0076, 0.2161], ["C", "2a", 0.0193, 0.5814, 0.5938], ["C", "2a", 0.0477, 0.5, 0.0549], ["C", "2a", 0.1031, 0.9866, 0.0381], ["C", "2a", 0.1238, 0.5135, 0.8762], ["C", "2a", 0.1411, 0.9925, 0.1754], ["C", "2a", 0.1611, 0.513, 0.0141], ["C", "2a", 0.1722, 0.6537, 0.6938], ["C", "2a", 0.2383, 0.5276, 0.8217], ["C", "2a", 0.2776, 0.3315, 0.7823], ["C", "2a", 0.2804, 0.6722, 0.6302], ["C", "2a", 0.326, 0.4769, 0.5997], ["C", "2a", 0.3957, 0.3448, 0.7239], ["C", "2a", 0.4278, 0.1506, 0.6805], ["H", "2a", 0.1506, 0.7959, 0.7241], ["H", "2a", 0.1904, 0.9706, 0.0053], ["H", "2a", 0.1776, 0.2586, 0.7071], ["H", "2a", 0.2286, 0.7579, 0.5379], ["H", "2a", 0.2581, 0.9839, 0.2498], ["H", "2a", 0.2276, 0.4038, 0.5221], ["H", "2a", 0.278, 0.5251, 0.0879], ["H", "2a", 0.3403, 0.596, 0.8974], ["H", "2a", 0.3243, 0.0851, 0.6056], ["H", "2a", 0.3797, 0.7506, 0.7015], ["H", "2a", 0.4086, 0.4915, 0.5594], ["H", "2a", 0.4733, 0.0349, 0.1388], ["H", "2a", 0.48, 0.054, 0.7668], ["H", "2a", 0.5063, 0.1707, 0.6364], ["O", "2a", 0.0289, 0.0838, 0.5281], ["O", "2a", 0.0733, 0.0118, 0.3549], ["O", "2a", 0.3116, 0.0267, 0.8759], ["O", "2a", 0.4143, 0.2624, 0.0141], ["O", "2a", 0.4641, 0.913, 0.177], ["N", "2a", 0.3374, 0.1973, 0.8999], ["Br", "2a", 0.0993, 0.5059, 0.2432]], "relaxed_in": "r²SCAN+rVV10", "starting_structure": "a measured one from the Crystallography Open Database"}, "ground_state": {"method": "r²SCAN+rVV10", "program": "our DFT code", "energy_above_hull_meV_per_atom": 320, "magnetic_order": "none"}, "notes_on_the_results": {"notes": ["The band edges are HSE06's, by our DFT code, 2.9 eV apart. Aligned by the mean electrostatic potential, HSE06's valence-band top lies 0.37 eV below r²SCAN+rVV10's, and its conduction-band bottom 0.57 eV above r²SCAN+rVV10's, whose gap is 1.98 eV with the supercell's settings. Unless it is said below, a deep level stays put while those edges move, so its depth changes by that edge's shift.", "The defect's levels aren't settled, since at a charge of −1 a run didn't finish or didn't settle, and at a charge of +2 the whole cell rearranged. Started from the same rearrangement, the perfect supercell gains nothing that matters in PBEsol, so the rearrangement is the defect's own, and reaches too far for this cell.", "The study goes on without counting those runs of the defect, so none of the numbers below is settled. That leaves no calculated state at a charge of +2, though one there may be stable. It may lie far lower, so any formation energy below may be far too high, and any charge beyond those that were calculated is a guess. As the Fermi level rises through the gap, the defect's charge goes from 0 to −1. (0/−1) lies 1.98 eV above the valence-band top and 0.95 eV below the conduction-band bottom.", "At a charge of 0, with one unpaired electron and 92% of the atoms' spin on two O, one O atom nearby moves 1.2 Å, into the empty site, and then has 1 O at 1.33 Å and 1 C at 1.46 Å. At a charge of −1, one O atom nearby moves 1.0 Å, into the empty site, and then has 1 C at 1.41 Å and 1 O at 1.47 Å, and 4 atoms have between them formed 1 H–O bond of 1.11 Å, 1 C–O bond of 1.41 Å and 1 O–O bond of 1.47 Å.", "Formation energy, not settled: 0.12 eV with the Fermi level in mid-gap (0.12 eV at the valence-band top and −0.83 eV at the conduction-band bottom), with a chemical potential, counted from the element at 0 K, of −1.03 eV for N, in equilibrium with Br₂ gas at 1000 K and 1 bar, N₂ gas at 1000 K and 1 bar and solid NH₄Br from the Materials Project. By these energies the crystal can't form from Br₂, H₂, N₂ and O₂ at 1000 K and 1 bar (−1.08 eV for Br, −0.71 eV for H, −1.03 eV for N and −1.10 eV for O), so, of the growths that its competing phases allow, the one that needs the least of those gases is taken, whether or not it is the best. Where the energy is below zero, the defect would form until it had moved the Fermi level. These energies put the crystal 320 meV per atom above its competing phases of other formulas, so it is taken as level with them, which narrows the chemical potentials' range or fixes them.", "At a charge of −1 the defect can capture a hole from the valence-band top, which frees 1.98 eV. Its luminescence isn't settled, since its levels aren't, so these numbers are only for information. The atoms then move, by 4.8 amu^½ Å in mass-weighted distance, and give 1.18 eV to phonons, so the emission peaks at 0.79 eV. Of that relaxation, 0.07 eV is the correction for the cell's size, mostly for the ions' polarisation beyond it. The motion and its forces are only those within the cell. By the forces that set off that motion, the phonons' mean energy is 40 meV, and so the Huang–Rhys factor is 29. That makes the band 0.51 eV wide at half its height in the cold, and 0.64 eV at 300 K. The two states' parabolas cross 0.13 eV up, which is the classical barrier to capture without light. Any error in HSE06's gap passes into these energies.", "At a charge of +2 and −1 at least one starting structure didn't settle, or rearranged the whole cell, and is left out.", "The remaining notes are on the crystal's structure and ground state.", "In our tests on crystals of molecules, so narrow a gap in r²SCAN+rVV10 was typically 25 to 40% narrower than HSE06's, which may itself be too narrow."]}, "run_times": {"this_property": ["Our DFT code, r²SCAN single point, 2 runs (70 atoms): 9 s (18 k-points) and 46 s (60 k-points) on 16 vCPUs.", "Our DFT code, r²SCAN single point with band energies, 3 runs (70 atoms): from 22 s (45 k-points, bands at 4 k-points) to 40 s (18 k-points, bands at 23 k-points) on 16 vCPUs, summing to 92 s.", "Our DFT code, HSE06 single point with band energies (70 atoms, 18 k-points, bands at 2 k-points): 4.7 min on 32 vCPUs (Intel Xeon).", "Our DFT code, r²SCAN DFPT Γ-point phonons, permittivity and Born charges with their ground state (70 atoms, 24 k-points, further k-points of its own for the field's response): 4.3 min on 16 vCPUs (AMD EPYC).", "pydefect, finite-size charge corrections, 14 runs: 2 to 4 s each on 4 vCPUs, summing to 32 s.", "Its runs, timed or not, include those on the perfect crystal, and any on an element, but not those behind its hull of competing phases."]}}